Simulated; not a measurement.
{"material": "amorphous Al₂O₃ on Ge", "family": "amorphous insulators on silicon, germanium and other cubic channels", "design": {"channel": "Ge", "host": "Al", "guest": "Al", "share": 0.3, "nitrogen": 0}, "what": "one periodic stack of amorphous Al₂O₃ and Ge(001), with two interfaces", "formula": "Al60Ge88O106", "method": "A stack is periodic, with two abrupt interfaces on Ge(001), and has no native oxide, interlayer, hydrogen or fixed charge. The insulator has just enough extra anions to take the electrons of the faces' cut bonds. The insulator was melted and quenched between the faces by the learned potential PET-MAD, with every mass set to 25 u, under restraints that keep the channel whole, its back bonds free of anions, the anions apart and the film unpolarised. Then r²SCAN relaxed it for up to about eight steps at one k-point, with the channel's inner planes held, and lined up the two sides by the potentials at their atoms. The insulator's edges are medians over 6 cells of the glass alone, which PET-MAD quenched and r²SCAN relaxed. They are from PBE0 with 1/ε∞ of exact exchange, in one snapshot of PET-MAD's zero-point and 300 K vibrations. The channel's edges are HSE06's at r²SCAN's lattice, with the valence edge raised as spin–orbit coupling raises r²SCAN's. The code is our DFT code, but for the channel's lattice and spin–orbit shift and the glass's ε∞, which are VASP's.", "check_against_measurements": {"summary": "This method failed its check, against internal photoemission from one group on 12 channels and photoemission from seven groups on silicon. Between channels, a change in the insulator's conduction edge over the channel's valence edge was 0.68 eV off (root mean square), where 0.5 was allowed and predicting no change gives 0.70. A change of insulator was 0.69 eV off for electrons, against 0.64, and 0.87 for holes, against 0.92. Without silica, both were about twice as far off as predicting no change. Against internal photoemission, the conduction edges of insulators other than silica lay 0.5 eV too low on silicon, on average, and 0.5 eV too high on germanium. Barriers for holes were 0.7 eV too high on average, and Al₂O₃'s and HfO₂'s on silicon 0.9 to 2.3 eV too high. Nine of the alloy channels weren't compared, SiGe among them. The channel's gap, which the barrier for electrons subtracts, is unchecked, as are the density, the permittivity and the bonds.", "properties": {}}, "caveats": ["The potential feels no long-range field, and it sets where the ions near the interface end up, and so the interface's dipole. Melting eight pairs again in r²SCAN moved their mean barriers by up to 0.7 eV, and the standard errors leave that out.", "A stack has a gap if r²SCAN gives it over 0.3 eV at its one k-point. The others are averaged in, and the mean is unsound if they are the majority.", "By our own rule, a cell is partly crystallised if its cations' strongest Bragg peak is over half a perfect crystal's. Glassy ones have 0.15 to 0.4 of it, and some lie between.", "The hybrid's gaps of these glasses can miss those of real films by about 2 eV either way. Silica's is 9.9 eV against a measured 8.9 (Afanas'ev and Stesmans, 2000)."], "against_photoemission": "In this design's mean, the insulator's conduction edge over the channel's valence edge is 0.47 eV above one group's measured value, and the barrier for holes is 0.73 eV above what follows from that group's gap of the insulator.", "this_stack": {"electron_barrier_ev": 2.422, "hole_barrier_ev": 4.209, "r2scan_gap_at_one_k_point_ev": 0.737}, "mean_of_all_stacks": {"electron_barrier_ev": 2.698, "hole_barrier_ev": 3.934, "percent_with_a_gap": 90.0}, "partly_crystallised": false, "strongest_bragg_peak_of_the_cations": 0.127, "mean_atom_of_the_channel_faces": {"bonds_to_insulator_anions": 2.188, "bonds_to_insulator_cations": 0.188, "bonds_along_the_face": 0.0, "share_with_under_four_bonds": 0.0}, "largest_force_left_ev_angstrom": 0.039, "quench_ps": 14.1, "structure_from_learned_potential": {"lattice_angstrom": [[11.361, 0.0, 0.0], [0.0, 11.361, 0.0], [0.0, 0.0, 31.289]], "sites_fractional": [["Ge", 0.9941, 0.9946, 0.452], ["Ge", 0.3031, 0.2891, 0.4525], ["Ge", 0.0395, 0.5012, 0.4563], ["Ge", 0.2212, 0.7339, 0.4594], ["Ge", 0.5165, 0.0302, 0.4579], ["Ge", 0.7278, 0.2491, 0.4542], ["Ge", 0.513, 0.4948, 0.4551], ["Ge", 0.7904, 0.7603, 0.4529], ["Ge", 0.1481, 0.3792, 0.4071], ["Ge", 0.3844, 0.1318, 0.4075], ["Ge", 0.1289, 0.8741, 0.4086], ["Ge", 0.3798, 0.6319, 0.4153], ["Ge", 0.6279, 0.3801, 0.4047], ["Ge", 0.8763, 0.1368, 0.4112], ["Ge", 0.6275, 0.8762, 0.4154], ["Ge", 0.8928, 0.6126, 0.4092], ["Ge", 0.0078, 0.2548, 0.3653], ["Ge", 0.2536, 0.0036, 0.3647], ["Ge", 0.0033, 0.7505, 0.3631], ["Ge", 0.2616, 0.511, 0.3634], ["Ge", 0.5044, 0.2527, 0.3611], ["Ge", 0.7517, 0.0031, 0.3663], ["Ge", 0.5028, 0.7531, 0.3672], ["Ge", 0.7555, 0.504, 0.363], ["Ge", 0.125, 0.125, 0.3177], ["Ge", 0.375, 0.375, 0.3177], ["Ge", 0.125, 0.625, 0.3177], ["Ge", 0.375, 0.875, 0.3177], ["Ge", 0.625, 0.125, 0.3177], ["Ge", 0.875, 0.375, 0.3177], ["Ge", 0.625, 0.625, 0.3177], ["Ge", 0.875, 0.875, 0.3177], ["Ge", 0.0, 0.0, 0.2723], ["Ge", 0.25, 0.25, 0.2723], ["Ge", 0.0, 0.5, 0.2723], ["Ge", 0.25, 0.75, 0.2723], ["Ge", 0.5, 0.0, 0.2723], ["Ge", 0.75, 0.25, 0.2723], ["Ge", 0.5, 0.5, 0.2723], ["Ge", 0.75, 0.75, 0.2723], ["Ge", 0.125, 0.375, 0.2269], ["Ge", 0.375, 0.125, 0.2269], ["Ge", 0.125, 0.875, 0.2269], ["Ge", 0.375, 0.625, 0.2269], ["Ge", 0.625, 0.375, 0.2269], ["Ge", 0.875, 0.125, 0.2269], ["Ge", 0.625, 0.875, 0.2269], ["Ge", 0.875, 0.625, 0.2269], ["Ge", 0.0, 0.25, 0.1815], ["Ge", 0.25, 0.0, 0.1815], ["Ge", 0.0, 0.75, 0.1815], ["Ge", 0.25, 0.5, 0.1815], ["Ge", 0.5, 0.25, 0.1815], ["Ge", 0.75, 0.0, 0.1815], ["Ge", 0.5, 0.75, 0.1815], ["Ge", 0.75, 0.5, 0.1815], ["Ge", 0.125, 0.125, 0.1362], ["Ge", 0.375, 0.375, 0.1362], ["Ge", 0.125, 0.625, 0.1362], ["Ge", 0.375, 0.875, 0.1362], ["Ge", 0.625, 0.125, 0.1362], ["Ge", 0.875, 0.375, 0.1362], ["Ge", 0.625, 0.625, 0.1362], ["Ge", 0.875, 0.875, 0.1362], ["Ge", 0.0019, 0.9978, 0.0891], ["Ge", 0.246, 0.2558, 0.0895], ["Ge", 0.002, 0.4957, 0.0909], ["Ge", 0.2573, 0.748, 0.0906], ["Ge", 0.5073, 0.9908, 0.0912], ["Ge", 0.7588, 0.24, 0.092], ["Ge", 0.4973, 0.5037, 0.0901], ["Ge", 0.7538, 0.7459, 0.0883], ["Ge", 0.1182, 0.3784, 0.0407], ["Ge", 0.3735, 0.118, 0.0523], ["Ge", 0.1337, 0.8733, 0.0467], ["Ge", 0.3855, 0.6369, 0.0418], ["Ge", 0.6339, 0.3735, 0.0535], ["Ge", 0.8804, 0.1206, 0.0418], ["Ge", 0.6278, 0.8657, 0.0417], ["Ge", 0.8777, 0.6109, 0.0443], ["Ge", 0.9854, 0.257, 0.9928], ["Ge", 0.2451, 0.015, 0.0031], ["Ge", 0.0196, 0.7325, 0.0053], ["Ge", 0.2366, 0.5283, 0.0003], ["Ge", 0.5195, 0.2318, 0.0142], ["Ge", 0.7398, 0.008, 0.9962], ["Ge", 0.4901, 0.7738, 0.9865], ["Ge", 0.7641, 0.4638, 0.0021], ["O", 0.999, 0.9027, 0.7456], ["O", 0.7069, 0.2779, 0.9044], ["O", 0.8797, 0.0653, 0.7044], ["O", 0.5683, 0.9503, 0.6828], ["O", 0.8761, 0.2458, 0.5633], ["O", 0.5673, 0.4049, 0.7357], ["O", 0.1976, 0.8482, 0.8348], ["O", 0.5423, 0.2342, 0.6602], ["O", 0.6997, 0.0155, 0.857], ["O", 0.8065, 0.6981, 0.5072], ["O", 0.9339, 0.0278, 0.5995], ["Al", 0.2698, 0.0904, 0.7517], ["Al", 0.425, 0.2242, 0.7996], ["O", 0.5358, 0.0658, 0.9114], ["O", 0.707, 0.0652, 0.6359], ["Al", 0.4445, 0.7559, 0.8873], ["Al", 0.0726, 0.6129, 0.7806], ["Al", 0.3161, 0.0105, 0.5998], ["Al", 0.8644, 0.8239, 0.7502], ["Al", 0.969, 0.3714, 0.5494], ["Al", 0.8144, 0.4837, 0.6024], ["O", 0.7227, 0.419, 0.8181], ["Al", 0.0118, 0.3776, 0.7535], ["O", 0.1183, 0.647, 0.7288], ["O", 0.4089, 0.3893, 0.4752], ["Al", 0.8253, 0.4546, 0.6997], ["O", 0.4729, 0.0391, 0.5993], ["Al", 0.1678, 0.1557, 0.9335], ["O", 0.1968, 0.335, 0.6735], ["Al", 0.1521, 0.7027, 0.9163], ["Al", 0.6197, 0.2706, 0.7082], ["O", 0.427, 0.7172, 0.8325], ["O", 0.2634, 0.2643, 0.9075], ["Al", 0.6267, 0.3799, 0.8657], ["O", 0.3735, 0.8965, 0.8933], ["O", 0.64, 0.1426, 0.9889], ["Al", 0.2031, 0.4073, 0.8139], ["O", 0.0277, 0.7451, 0.8024], ["Al", 0.8622, 0.4865, 0.8338], ["O", 0.5579, 0.8801, 0.9483], ["O", 0.6063, 0.6228, 0.7997], ["Al", 0.3461, 0.8711, 0.7371], ["O", 0.2197, 0.9373, 0.7598], ["O", 0.5434, 0.477, 0.648], ["O", 0.2973, 0.1243, 0.8083], ["O", 0.3475, 0.7873, 0.6896], ["O", 0.9484, 0.2446, 0.7685], ["O", 0.6942, 0.0987, 0.5546], ["O", 0.7195, 0.3566, 0.6048], ["O", 0.5324, 0.6509, 0.7244], ["Al", 0.8199, 0.7117, 0.6602], ["O", 0.6839, 0.5892, 0.5828], ["O", 0.0157, 0.0277, 0.813], ["Al", 0.271, 0.7037, 0.8291], ["O", 0.3884, 0.0233, 0.7241], ["Al", 0.5378, 0.1088, 0.5532], ["O", 0.1125, 0.2831, 0.8327], ["Al", 0.983, 0.1702, 0.5927], ["Al", 0.8781, 0.2746, 0.9001], ["O", 0.7787, 0.533, 0.7424], ["O", 0.5474, 0.2595, 0.5703], ["O", 0.2729, 0.858, 0.5992], ["O", 0.4719, 0.0348, 0.5112], ["O", 0.9323, 0.8183, 0.9709], ["Al", 0.1831, 0.8721, 0.5507], ["O", 0.3711, 0.8806, 0.9849], ["O", 0.1935, 0.5658, 0.815], ["O", 0.8258, 0.6395, 0.8406], ["O", 0.1746, 0.0791, 0.8823], ["O", 0.4834, 0.2643, 0.9588], ["O", 0.3449, 0.5079, 0.7115], ["Al", 0.1755, 0.1793, 0.6653], ["O", 0.2621, 0.2138, 0.4973], ["Al", 0.6633, 0.495, 0.7732], ["Al", 0.539, 0.0141, 0.7395], ["O", 0.976, 0.4909, 0.7912], ["Al", 0.0511, 0.7251, 0.6784], ["Al", 0.268, 0.6532, 0.7115], ["O", 0.6512, 0.5409, 0.882], ["O", 0.9043, 0.8978, 0.8764], ["O", 0.1378, 0.8649, 0.9235], ["O", 0.0521, 0.0549, 0.498], ["O", 0.3228, 0.7169, 0.7647], ["O", 0.0608, 0.8924, 0.6633], ["Al", 0.755, 0.9797, 0.6823], ["Al", 0.4278, 0.9734, 0.9387], ["O", 0.9584, 0.7114, 0.6304], ["O", 0.0104, 0.7067, 0.8921], ["O", 0.3324, 0.3344, 0.8287], ["O", 0.5226, 0.0924, 0.7885], ["Al", 0.3771, 0.3498, 0.929], ["O", 0.0338, 0.2123, 0.6441], ["O", 0.6531, 0.123, 0.7227], ["O", 0.3142, 0.4565, 0.9605], ["Al", 0.9806, 0.8463, 0.9197], ["O", 0.9087, 0.4063, 0.876], ["Al", 0.3154, 0.7462, 0.6349], ["Al", 0.7272, 0.5718, 0.5285], ["Al", 0.649, 0.9377, 0.9033], ["O", 0.7988, 0.8695, 0.5667], ["O", 0.0887, 0.2406, 0.5602], ["O", 0.6082, 0.5555, 0.4936], ["Al", 0.2778, 0.368, 0.7204], ["O", 0.1295, 0.1284, 0.9887], ["Al", 0.7777, 0.0063, 0.5894], ["Al", 0.8512, 0.0026, 0.8347], ["O", 0.1657, 0.3915, 0.7585], ["O", 0.6573, 0.7167, 0.6594], ["O", 0.8252, 0.8752, 0.6491], ["O", 0.0076, 0.2312, 0.9357], ["O", 0.4392, 0.6763, 0.6173], ["Al", 0.0483, 0.3686, 0.6519], ["O", 0.508, 0.8537, 0.7542], ["O", 0.7601, 0.9952, 0.941], ["O", 0.9788, 0.4157, 0.7001], ["Al", 0.2391, 0.2049, 0.853], ["Al", 0.5711, 0.3397, 0.6183], ["Al", 0.5623, 0.5403, 0.9275], ["Al", 0.4842, 0.7073, 0.7788], ["O", 0.8592, 0.3604, 0.9758], ["Al", 0.5948, 0.795, 0.704], ["Al", 0.0946, 0.8998, 0.7919], ["O", 0.4925, 0.4167, 0.9008], ["Al", 0.8975, 0.8175, 0.5308], ["O", 0.7718, 0.3052, 0.7098], ["O", 0.0324, 0.8368, 0.5602], ["O", 0.8334, 0.8548, 0.8051], ["O", 0.7288, 0.8694, 0.7255], ["O", 0.1409, 0.1121, 0.7151], ["O", 0.9003, 0.8731, 0.476], ["O", 0.1944, 0.6661, 0.6574], ["O", 0.7205, 0.3146, 0.504], ["Al", 0.2238, 0.9305, 0.8814], ["Al", 0.6443, 0.1232, 0.8217], ["O", 0.9057, 0.7187, 0.7094], ["Al", 0.5546, 0.0736, 0.6464], ["O", 0.3024, 0.0636, 0.9514], ["O", 0.1346, 0.6417, 0.9708], ["Al", 0.9605, 0.8702, 0.6163], ["O", 0.2787, 0.1039, 0.6395], ["O", 0.6521, 0.5255, 0.9713], ["Al", 0.9962, 0.1816, 0.8194], ["Al", 0.6729, 0.6652, 0.8494], ["O", 0.358, 0.2511, 0.744], ["Al", 0.8207, 0.1703, 0.7415], ["O", 0.8483, 0.4851, 0.5466], ["O", 0.2492, 0.8065, 0.5072], ["O", 0.0228, 0.4048, 0.4986], ["O", 0.4775, 0.6705, 0.9366], ["Al", 0.7217, 0.2584, 0.5566], ["Al", 0.6089, 0.1853, 0.9335], ["Al", 0.156, 0.1422, 0.5247], ["O", 0.6452, 0.1177, 0.4598], ["O", 0.6117, 0.7899, 0.8759], ["O", 0.1139, 0.6282, 0.4769], ["O", 0.2785, 0.6791, 0.8874], ["Al", 0.9205, 0.7631, 0.8437], ["O", 0.8964, 0.1608, 0.8615], ["O", 0.8078, 0.5422, 0.6546], ["Al", 0.0265, 0.9989, 0.7039], ["O", 0.221, 0.0265, 0.555], ["Al", 0.5794, 0.6257, 0.622], ["Al", 0.4988, 0.514, 0.7011], ["O", 0.7782, 0.1094, 0.7919], ["O", 0.5614, 0.259, 0.8339], ["O", 0.9771, 0.425, 0.6069]]}, "structure_after_r2scan": {"lattice_angstrom": [[11.361, 0.0, 0.0], [0.0, 11.361, 0.0], [0.0, 0.0, 31.289]], "sites_fractional": [["Ge", 0.9862, 0.994, 0.4498], ["Ge", 0.2953, 0.2863, 0.4516], ["Ge", 0.0312, 0.5039, 0.4551], ["Ge", 0.2141, 0.7362, 0.4582], ["Ge", 0.5158, 0.0302, 0.4554], ["Ge", 0.72, 0.2461, 0.4528], ["Ge", 0.5028, 0.4929, 0.4526], ["Ge", 0.7824, 0.7609, 0.4509], ["Ge", 0.1419, 0.3799, 0.4075], ["Ge", 0.3805, 0.1312, 0.4073], ["Ge", 0.1231, 0.8746, 0.4077], ["Ge", 0.3735, 0.633, 0.4151], ["Ge", 0.6227, 0.3791, 0.404], ["Ge", 0.8725, 0.1383, 0.4105], ["Ge", 0.6218, 0.8745, 0.4141], ["Ge", 0.8858, 0.6136, 0.4089], ["Ge", 0.0063, 0.2538, 0.3644], ["Ge", 0.2516, 0.0022, 0.3638], ["Ge", 0.0004, 0.7485, 0.3623], ["Ge", 0.2584, 0.5092, 0.3632], ["Ge", 0.5016, 0.2505, 0.3604], ["Ge", 0.7499, 0.0022, 0.3656], ["Ge", 0.4995, 0.7502, 0.3658], ["Ge", 0.7524, 0.5018, 0.3621], ["Ge", 0.125, 0.125, 0.3177], ["Ge", 0.375, 0.375, 0.3177], ["Ge", 0.125, 0.625, 0.3177], ["Ge", 0.375, 0.875, 0.3177], ["Ge", 0.625, 0.125, 0.3177], ["Ge", 0.875, 0.375, 0.3177], ["Ge", 0.625, 0.625, 0.3177], ["Ge", 0.875, 0.875, 0.3177], ["Ge", 0.0, 0.0, 0.2723], ["Ge", 0.25, 0.25, 0.2723], ["Ge", 0.0, 0.5, 0.2723], ["Ge", 0.25, 0.75, 0.2723], ["Ge", 0.5, 0.0, 0.2723], ["Ge", 0.75, 0.25, 0.2723], ["Ge", 0.5, 0.5, 0.2723], ["Ge", 0.75, 0.75, 0.2723], ["Ge", 0.125, 0.375, 0.2269], ["Ge", 0.375, 0.125, 0.2269], ["Ge", 0.125, 0.875, 0.2269], ["Ge", 0.375, 0.625, 0.2269], ["Ge", 0.625, 0.375, 0.2269], ["Ge", 0.875, 0.125, 0.2269], ["Ge", 0.625, 0.875, 0.2269], ["Ge", 0.875, 0.625, 0.2269], ["Ge", 0.0, 0.25, 0.1815], ["Ge", 0.25, 0.0, 0.1815], ["Ge", 0.0, 0.75, 0.1815], ["Ge", 0.25, 0.5, 0.1815], ["Ge", 0.5, 0.25, 0.1815], ["Ge", 0.75, 0.0, 0.1815], ["Ge", 0.5, 0.75, 0.1815], ["Ge", 0.75, 0.5, 0.1815], ["Ge", 0.125, 0.125, 0.1362], ["Ge", 0.375, 0.375, 0.1362], ["Ge", 0.125, 0.625, 0.1362], ["Ge", 0.375, 0.875, 0.1362], ["Ge", 0.625, 0.125, 0.1362], ["Ge", 0.875, 0.375, 0.1362], ["Ge", 0.625, 0.625, 0.1362], ["Ge", 0.875, 0.875, 0.1362], ["Ge", 0.9967, 0.001, 0.0893], ["Ge", 0.2419, 0.2583, 0.0897], ["Ge", 0.9972, 0.4976, 0.0906], ["Ge", 0.2534, 0.7515, 0.0903], ["Ge", 0.5042, 0.9924, 0.0912], ["Ge", 0.754, 0.2425, 0.0917], ["Ge", 0.4937, 0.5065, 0.0901], ["Ge", 0.7495, 0.748, 0.0882], ["Ge", 0.1079, 0.3764, 0.0397], ["Ge", 0.3649, 0.1163, 0.0522], ["Ge", 0.1244, 0.8737, 0.0463], ["Ge", 0.3747, 0.6346, 0.0406], ["Ge", 0.6247, 0.3728, 0.0524], ["Ge", 0.8699, 0.1192, 0.0407], ["Ge", 0.6186, 0.8638, 0.0406], ["Ge", 0.8673, 0.6086, 0.0435], ["Ge", 0.9711, 0.2567, 0.9922], ["Ge", 0.2325, 0.0172, 0.0034], ["Ge", 0.0062, 0.7343, 0.0055], ["Ge", 0.2212, 0.5287, 0.0001], ["Ge", 0.5083, 0.2303, 0.0144], ["Ge", 0.7255, 0.0087, 0.9955], ["Ge", 0.474, 0.7734, 0.9865], ["Ge", 0.751, 0.4623, 0.9999], ["O", 0.9747, 0.902, 0.7452], ["O", 0.6856, 0.2773, 0.9034], ["O", 0.8561, 0.0652, 0.7039], ["O", 0.5429, 0.949, 0.6815], ["O", 0.8578, 0.2485, 0.5611], ["O", 0.5436, 0.4056, 0.7348], ["O", 0.1762, 0.8486, 0.834], ["O", 0.5199, 0.2354, 0.6593], ["O", 0.6771, 0.0147, 0.8563], ["O", 0.7924, 0.7014, 0.5057], ["O", 0.9132, 0.0298, 0.5988], ["Al", 0.2451, 0.0896, 0.751], ["Al", 0.4014, 0.2236, 0.7985], ["O", 0.5162, 0.0646, 0.9115], ["O", 0.6835, 0.0668, 0.6359], ["Al", 0.422, 0.7527, 0.8867], ["Al", 0.0482, 0.613, 0.7802], ["Al", 0.296, 0.0112, 0.5998], ["Al", 0.8398, 0.8238, 0.7495], ["Al", 0.9512, 0.3744, 0.5481], ["Al", 0.794, 0.4837, 0.6013], ["O", 0.7006, 0.418, 0.8171], ["Al", 0.9876, 0.3776, 0.7531], ["O", 0.0925, 0.6471, 0.7282], ["O", 0.4018, 0.3864, 0.4734], ["Al", 0.8015, 0.4543, 0.6986], ["O", 0.4522, 0.0397, 0.5983], ["Al", 0.1504, 0.1533, 0.9331], ["O", 0.1734, 0.335, 0.6729], ["Al", 0.1303, 0.7014, 0.9159], ["Al", 0.5955, 0.2701, 0.7078], ["O", 0.4048, 0.7159, 0.8316], ["O", 0.2448, 0.2627, 0.907], ["Al", 0.6045, 0.3783, 0.8647], ["O", 0.3532, 0.8942, 0.893], ["O", 0.6265, 0.1429, 0.9877], ["Al", 0.1791, 0.407, 0.8134], ["O", 0.005, 0.7453, 0.8024], ["Al", 0.8391, 0.4858, 0.8336], ["O", 0.5405, 0.8786, 0.948], ["O", 0.5833, 0.6228, 0.798], ["Al", 0.3211, 0.8707, 0.7364], ["O", 0.1947, 0.9367, 0.7591], ["O", 0.5218, 0.4769, 0.6468], ["O", 0.2738, 0.1241, 0.8073], ["O", 0.32, 0.787, 0.689], ["O", 0.9253, 0.2442, 0.7682], ["O", 0.6764, 0.0973, 0.5549], ["O", 0.6998, 0.3558, 0.6039], ["O", 0.5075, 0.6518, 0.7227], ["Al", 0.7955, 0.7131, 0.6587], ["O", 0.6616, 0.5903, 0.5814], ["O", 0.9909, 0.0276, 0.8127], ["Al", 0.2482, 0.7033, 0.8283], ["O", 0.3638, 0.0227, 0.7235], ["Al", 0.5202, 0.1086, 0.5525], ["O", 0.0899, 0.2822, 0.8323], ["Al", 0.963, 0.1715, 0.5909], ["Al", 0.8581, 0.2753, 0.9007], ["O", 0.7555, 0.5328, 0.7412], ["O", 0.5282, 0.2593, 0.5694], ["O", 0.2528, 0.8588, 0.5988], ["O", 0.4646, 0.039, 0.5079], ["O", 0.917, 0.8185, 0.9713], ["Al", 0.1669, 0.8741, 0.5495], ["O", 0.3543, 0.8796, 0.9849], ["O", 0.1697, 0.5655, 0.8143], ["O", 0.8022, 0.6386, 0.8401], ["O", 0.155, 0.0777, 0.8817], ["O", 0.4645, 0.2632, 0.9596], ["O", 0.3203, 0.508, 0.7101], ["Al", 0.1519, 0.1793, 0.6647], ["O", 0.2491, 0.2169, 0.4971], ["Al", 0.641, 0.4943, 0.7722], ["Al", 0.5141, 0.0132, 0.7389], ["O", 0.9521, 0.4906, 0.7909], ["Al", 0.0257, 0.7255, 0.6771], ["Al", 0.2418, 0.653, 0.7107], ["O", 0.6253, 0.5406, 0.8797], ["O", 0.882, 0.8962, 0.8758], ["O", 0.117, 0.8635, 0.9226], ["O", 0.0415, 0.0548, 0.4962], ["O", 0.2985, 0.7158, 0.7641], ["O", 0.0356, 0.8923, 0.6626], ["Al", 0.7312, 0.9807, 0.6819], ["Al", 0.4093, 0.9703, 0.9383], ["O", 0.9333, 0.713, 0.6287], ["O", 0.9878, 0.7055, 0.892], ["O", 0.309, 0.3339, 0.8275], ["O", 0.4985, 0.0908, 0.788], ["Al", 0.3578, 0.3482, 0.9292], ["O", 0.0115, 0.2133, 0.6427], ["O", 0.6276, 0.1218, 0.7215], ["O", 0.2945, 0.4588, 0.9588], ["Al", 0.9593, 0.8457, 0.9192], ["O", 0.8863, 0.4066, 0.8758], ["Al", 0.2906, 0.7449, 0.6343], ["Al", 0.7103, 0.5764, 0.5274], ["Al", 0.629, 0.9365, 0.9029], ["O", 0.7856, 0.8702, 0.5657], ["O", 0.0703, 0.2409, 0.5588], ["O", 0.597, 0.5576, 0.4906], ["Al", 0.2537, 0.3682, 0.7199], ["O", 0.1157, 0.1284, 0.9887], ["Al", 0.757, 0.0039, 0.5905], ["Al", 0.8282, 0.0023, 0.8344], ["O", 0.1416, 0.3919, 0.758], ["O", 0.6339, 0.7168, 0.658], ["O", 0.7991, 0.8784, 0.6468], ["O", 0.9915, 0.2281, 0.9352], ["O", 0.4154, 0.675, 0.6173], ["Al", 0.0257, 0.369, 0.6513], ["O", 0.4833, 0.853, 0.7532], ["O", 0.7432, 0.9923, 0.9403], ["O", 0.9544, 0.4139, 0.6994], ["Al", 0.2173, 0.2044, 0.8525], ["Al", 0.5511, 0.3398, 0.6173], ["Al", 0.5428, 0.5388, 0.9268], ["Al", 0.4604, 0.7071, 0.7776], ["O", 0.8429, 0.3557, 0.9731], ["Al", 0.5706, 0.795, 0.7027], ["Al", 0.0706, 0.9, 0.7917], ["O", 0.4734, 0.4129, 0.9008], ["Al", 0.8834, 0.8205, 0.529], ["O", 0.7474, 0.3047, 0.7096], ["O", 0.0163, 0.8386, 0.5591], ["O", 0.8092, 0.8538, 0.8044], ["O", 0.7045, 0.8693, 0.7243], ["O", 0.1165, 0.1112, 0.7142], ["O", 0.8906, 0.8734, 0.4739], ["O", 0.1684, 0.6658, 0.6563], ["O", 0.6972, 0.3092, 0.5026], ["Al", 0.2037, 0.9291, 0.881], ["Al", 0.6203, 0.1219, 0.821], ["O", 0.8806, 0.721, 0.7078], ["Al", 0.5313, 0.0746, 0.6461], ["O", 0.2849, 0.0612, 0.9506], ["O", 0.1193, 0.6433, 0.9708], ["Al", 0.9374, 0.8711, 0.6145], ["O", 0.2561, 0.1043, 0.6391], ["O", 0.6407, 0.5249, 0.9684], ["Al", 0.9723, 0.1817, 0.8195], ["Al", 0.6491, 0.6656, 0.848], ["O", 0.3341, 0.251, 0.743], ["Al", 0.7978, 0.1705, 0.7411], ["O", 0.8281, 0.4862, 0.5455], ["O", 0.2357, 0.8103, 0.5062], ["O", 0.0096, 0.4108, 0.4983], ["O", 0.4582, 0.6691, 0.936], ["Al", 0.703, 0.2574, 0.5557], ["Al", 0.5884, 0.1854, 0.9329], ["Al", 0.142, 0.1443, 0.5239], ["O", 0.6519, 0.1058, 0.4553], ["O", 0.5902, 0.7899, 0.875], ["O", 0.1077, 0.6298, 0.4748], ["O", 0.2562, 0.6785, 0.8865], ["Al", 0.8966, 0.7624, 0.8433], ["O", 0.8738, 0.1612, 0.8617], ["O", 0.7852, 0.5422, 0.6535], ["Al", 0.0023, 0.9976, 0.7036], ["O", 0.2058, 0.0281, 0.5541], ["Al", 0.5564, 0.6252, 0.6207], ["Al", 0.4746, 0.5144, 0.6999], ["O", 0.7541, 0.1092, 0.7912], ["O", 0.538, 0.2587, 0.8326], ["O", 0.957, 0.4263, 0.6059]]}, "definitions": "The barrier for holes is the channel's valence edge less the insulator's, and that for electrons is the insulator's conduction edge less the channel's. By our own rule, the glass's valence edge passes over one filled level for every 20 anions, which in oxides usually puts it 0.2 to 0.7 eV under the highest, and with nitrogen can put it further. Its conduction edge passes over up to as many empty levels that are spread over fewer than ten atoms.", "run_times": ["r²SCAN and HSE06 on the channel's crystal in our DFT code (8 atoms): 44 s on 16 vCPUs (Intel Xeon).", "melt, quench and vibrations of the glass with PET-MAD, 6 runs (125 atoms): 1,840 to 2,189 s each on 4 vCPUs (Intel Xeon).", "r²SCAN relaxation of the glass in our DFT code, 6 runs (125 atoms): 111 to 282 s each on 16 vCPUs (AMD EPYC, Intel Xeon).", "levels of the glass in our DFT code, once with HSE06 and twice with dielectric-dependent PBE0, 6 runs (125 atoms): 141 to 354 s each on 16 vCPUs (AMD EPYC, Intel Xeon).", "melt and quench of the insulator on the channel with PET-MAD, 10 runs (254 atoms): 666 to 2,299 s each on 16 vCPUs (AMD EPYC, Intel Xeon).", "r²SCAN relaxation of the stack in our DFT code, 10 runs (254 atoms): 163 to 1,017 s each on 16 vCPUs (AMD EPYC, Intel Xeon)."]}